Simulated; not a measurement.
{"formula": "ThNi2Al3", "space_group": "P6/mmm", "property": "plasma frequency and Fermi velocity", "method": {"name": "r²SCAN", "program": "The DFT code and BoltzTraP2 26.3.1", "known_error": "In our tests on 28 metals, its plasma frequencies missed the measured ones by 13% in the median and were mostly too high, most of all in the magnets Fe and FeSn, at 1.7 and 2.6 times the measured."}, "notes": ["BoltzTraP2 interpolated the bands from 180 irreducible k-points. The sums over the Fermi surface are at 300 K, without spin–orbit coupling. The plasma frequency is Drude's, unscreened. All electrons are taken to have one mean free path λ, which isn't calculated. Correlations that make electrons heavier are left out."], "values": {"plasma_frequency_eV": 4.78, "rms_fermi_velocity_1e5_m_per_s": 5.87, "resistivity_times_mean_free_path_1e-16_ohm_m2": 13.1, "lowest_plasma_frequency_eV": 4.28, "highest_plasma_frequency_eV": 5.01, "resistivity_times_mean_free_path_along_best_axis_1e-16_ohm_m2": 11.6, "resistivity_times_mean_free_path_along_worst_axis_1e-16_ohm_m2": 17.9}, "structure": {"cell": {"a": 5.294, "c": 4.048}, "sites": [["Th", "1a", 0, 0, 0], ["Ni", "2c", "1/3", "2/3", 0], ["Al", "3g", 0.5, 0, 0.5]], "relaxed_in": "r²SCAN", "starting_structure": "a calculated one from the Materials Project"}, "ground_state": {"method": "r²SCAN", "program": "dft", "energy_above_hull_meV_per_atom": 0, "magnetic_order": "none"}, "notes_on_the_results": {"notes": ["The plasma frequency is 5.01 eV in the ab plane and 4.28 along c, with a root mean square of 4.78.", "The resistivity times λ is 11.6 × 10⁻¹⁶ Ω m² in the ab plane and 17.9 along c, with a harmonic mean of 13.1."]}, "run_times": {"this_property": ["r²SCAN single point with band energies, 3 runs (6 atoms, 640 k-points): from 9 s (bands at 84 k-points) to 15 s (bands at 320 k-points) on 4 vCPUs (AMD EPYC), summing to 34 s.", "BoltzTraP2, band interpolation and Boltzmann transport, 2 runs (6 atoms, 4 bands): 7 s (84 irreducible k-points) and 9 s (180 irreducible k-points) on 4 vCPUs (Intel Xeon).", "Together these used 3.3 vCPU-minutes."]}}